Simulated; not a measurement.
{"formula": "Ca2HoTaO6", "space_group": "P2_1/c", "property": "large polarons", "method": {"name": "r²SCAN, by Fröhlich's model and Feynman's solution of it, from the band masses, the Born charges and the vibrations at Γ", "program": "our DFT code", "known_error": "In our tests on six simple semiconductors and halides, the electrons' coupling lay within 20% of the value that follows from measurements in five (listed by Devreese, arXiv:cond-mat/0004497) and was half of it in CuCl (whose measured phonon we took from memory), and holes, edges of d or f bands and compounds of Pb, Bi or Po weren't tested; none of those tests used our PAW files with 4f in the core."}, "notes": ["Spin–orbit coupling is left out. Where an edge is made of the levels of Ta, other than s levels, it can change that carrier's mass severalfold, and the other values change with the mass.", "With 4f held in the core, the band edges are those of the other electrons, and the real crystal may have a 4f level between them.", "Masses are in electron masses, at the polar phonons' energy from each band edge, and α is the Fröhlich coupling. The model leaves out short-range forces, which can trap a carrier whatever its α.", "Here k is in the reciprocal vectors of the cell that is given.", "The remaining notes are on the crystal's structure and ground state.", "Ho is calculated as trivalent, with its 4f electrons held in the core, so their moment and levels are left out. Its PAW file is pslibrary's, regenerated with an added f projector that was set by agreement with VASP.", "The gap in r²SCAN is usually too narrow, but the 4f levels that are left out, above all Pr's and Tb's, can really lie inside a wide gap, and make the real one narrower still.", "The ground state's values with spin–orbit coupling are our DFT code's without it, plus the changes that VASP finds in r²SCAN, since our DFT code can't add it with our PAW files that hold 4f electrons in the core."], "caution": "The crystal's structure or ground state is in some doubt; see the notes after the results.", "structure": {"cell": {"a": 5.575, "b": 5.8, "c": 9.77, "beta": 124.72}, "sites": [["Ca", "4e", 0.2617, 0.0538, 0.7469], ["Ho", "2a", 0, 0, 0], ["Ta", "2d", 0.5, 0, 0.5], ["O", "4e", 0.1541, 0.0468, 0.2659], ["O", "4e", 0.2649, 0.6847, 0.0544], ["O", "4e", 0.3849, 0.2145, 0.0646]], "relaxed_in": "r²SCAN", "starting_structure": "a calculated one from the Materials Project"}, "values": {"electron_frohlich_coupling": 3.07, "electron_polaron_binding_meV": 219, "electron_polaron_mass_m_e": 2.1, "hole_frohlich_coupling": 7.26, "hole_polaron_binding_meV": null, "hole_polaron_mass_m_e": null, "mean_longitudinal_polar_phonon_meV": 68}, "ground_state": {"method": "r²SCAN", "program": "our DFT code", "energy_above_hull_meV_per_atom": 0, "magnetic_order_without_4f_moments": "none"}, "notes_on_the_results": {"notes": ["ε∞ is 4.08 and ε₀ is 31.1, and 1/ε∞ − 1/ε₀, as a mean over directions, is 0.212. The longitudinal polar modes that screen most lie between 34 and 89 meV.", "Electrons, at Γ: the conductivity mass is 1.1, and α uses ⟨√m⟩² = 0.99. Summed over the polar modes, α is 3.07, and with a mean phonon of 68 meV the length √(ħ/2mω) is 7.5 Å. The polaron is bound by 219 meV, and its mass is 2.1.", "Holes, at the zone-boundary point k = (0.5, 0, 0): the conductivity mass is 4.7, and α uses ⟨√m⟩² = 5.8. Summed over the polar modes, α is 7.26, and with a mean phonon of 70 meV the length √(ħ/2mω) is 3.1 Å. The polaron is bound by 591 meV, and its mass is 190. With the band's anisotropy, the coupling adds to the polaron's mass, to first order, as α = 11.26 would in a round band. By direction and band, the masses run from about 1.3 to 25 or more, so one mass stands for them only roughly. The polaron's binding and mass count as no value, since so strongly coupled a carrier may well trap itself and hop, which a large polaron's model doesn't describe. Many carriers would lie further from the edge than the band was followed, so the conductivity mass and the polaron's mass are rough. Another valley at Γ, 0.05 eV further from the gap, is left out. At 0.78 Å⁻¹ from this edge the band is still within 0.04 eV of it, so these carriers' values are rough.", "Each band within 0.12 eV of an edge is calculated out to 0.4 Å⁻¹ from it, and interpolated smoothly between the calculated directions. The conductivity mass is from the carriers' mean squared speed in those bands, by Boltzmann's weights. Their kT is set to two fifths of the phonons' energy, so that a parabolic band's current would be carried at that energy.", "For the coupling and the range of masses, a band is taken as a parabola in each direction, which understates α and the polaron's mass where it flattens further out. Where it doesn't reach the phonons' energy, the parabola is fitted where it comes nearest to that, and is rough. In the coupling, a split-off band counts by its Boltzmann factor at 300 K, or is left out if it's over 0.04 eV away and flat in some direction. A polaron's mass is the conductivity mass times the factor that Feynman's whole solution gives for the ellipsoid that best fits its band.", "The remaining notes are on the crystal's structure and ground state.", "Learned potentials relaxed some other structures of this formula and put them higher, and DFT didn't calculate them, so one may still be lower."]}, "run_times": {"this_property": ["Our DFT code, r²SCAN DFPT Γ-point phonons, permittivity and Born charges with their ground state (20 atoms, 36 k-points, 144-point k-mesh for the field's response in a reduced basis): 8.3 min on 16 vCPUs (AMD EPYC).", "Our DFT code, r²SCAN single point with band energies, 2 runs (20 atoms, 36 k-points, bands at 105 k-points): 9 to 16 s each on 16 vCPUs.", "Our DFT code, r²SCAN single point with band energies, 3 runs (20 atoms, 36 k-points, bands at 5 k-points): 12 to 22 s each on 4 vCPUs, summing to 53 s.", "Together these used 2.4 vCPU-hours."]}}